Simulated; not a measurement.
{"material": "amorphous Al₂O₃", "defect": "O vacancy", "method": "These results are calculated by density functional theory, in the hybrid HSE06 unless a key names another functional. The film is modelled by 6 periodic cells, with no surface, which were chosen from 8 for a low energy and a wide gap. First the learned potential PET-MAD-S 1.6 quenched them from the melt at about 60 K/ps, with springs to keep hot anions from pairing. r²SCAN then aged each by keeping whichever of over 100 local disturbances lowered it, and r²SCAN+rVV10 relaxed it to zero stress. Plain r²SCAN then relaxed its atoms once more. Each site is a random O atom of a cell. The film only relaxes about the defect, and isn't melted or annealed with it. The search can move the defect by a bond or more, and to another place at each charge. Our plane-wave PAW DFT code relaxed each charge at fixed volume and spin, first in r²SCAN (500 eV) from distorted starts and from the neighbouring charges' structures, and then in HSE06 (450 eV) from the best of those, at the k-point (¼, ¼, ¼), with Γ too for the band edges. Spin–orbit coupling and zero-point motion are left out. Charged cells have Kumagai and Oba's correction, and vertical levels that of Gake et al., both in our own code, with the film's dielectric constants from perturbation theory in r²SCAN, at Γ in one to three of its cells.", "known_error": "In our tests, mostly on vacancies, H and main-group guests in oxides and nitrides, a site's thermodynamic level in HSE06 moved by 0.05 eV in VASP at the same structures (root mean square), by 0.2 in a cell four times as large, and by 0.2 with 60% more starts, which moved a mean of six sites by 0.1. Most hardly moved, and a few by 1 eV or more. Those starts moved HSE06's vertical levels by 0.4 eV, and formation energies in both HSE06 and r²SCAN by 0.2, apart from two sites in Si₃N₄. Where we compared them, HSE06's gaps of such cells lay from about 1.5 eV under measured ones (SiO₂ and AlN) to about 1 over (Nb₂O₅), so whether a level near an edge is in a real film's gap isn't settled.", "check_against_measurements": "In HSE06, eleven vertical levels in amorphous oxides were 0.9 eV from measured absorption, photoemission and detrapping energies (root mean square), which misses our bar of 0.6, though an absorption also has the attraction that these leave out. The error in a change was 1.2 eV, against 2.1 for predicting none. HSE06's thermodynamic levels in two silicate glasses failed against redox potentials in melts: under 80% of pairs were in order, and changes were worse than predicting none. A melt compensates each charge and these cells don't, and the errors follow the defect's charge, by about 1 eV for each unit.", "definitions": "A level is the Fermi level at which two relaxed charges are equal in energy, whatever barrier lies between them. A vertical level keeps the atoms of its first charge, and has no attraction between electron and hole. Each method's edges are its own highest filled and lowest empty levels of the same cell with nothing added. They can be tail states, and they and the film's own traps can lie on the miscoordinated atoms that a fast quench leaves. U is the level at which a charge gains an electron less that at which it loses one. It is given only at sites where every carrier is on or beside the defect, so its mean needn't be the difference of the mean levels. A carrier counts as spread if under about half of it lies in a sphere of 15 atoms' volume. So small a cell can't hold a shallow, hydrogen-like state. A state with no unpaired electron is spin-restricted. Each method has its own state of each charge, which is the lowest that it found, except that one with a spread carrier has to be 0.7 eV lower to count, and one with a carrier trapped elsewhere 0.5 eV. Charges that weren't tried can be lower, as the film itself can trap further carriers. A bond is any contact within 0.45 Å of the covalent radii's sum that no third atom bridges at over 80°. Formation energies have the Fermi level at the method's own valence edge, and exchange atoms with O₂ molecules. They leave out what the glass itself gained, where undoing the defect shows a gain. That as first relaxed is of the vacancy where it was made, with no search. An atom's spin or share is that in its Voronoi cell.", "charges_tried": ["+2", "+1", "0", "−1", "−2"], "site": "6 of 12", "place_angstrom": [0.4, 9.88, 7.29], "bonds_of_the_O_that_was_there_in_r2scan": "Al at 1.78, Al at 1.79, Al at 1.82 Å", "the_host_cells_atoms_by_number_of_bonds_in_r2scan": {"Al": {"4": 23, "5": 18, "6": 3}, "O": {"2": 2, "3": 60, "4": 4}}, "structure_before_relaxing_made_from_the_r2scan_host": {"lattice_angstrom": [[10.379, -0.126, -0.168], [-0.122, 10.994, 0.298], [-0.164, 0.294, 10.325]], "positions_angstrom": {"Al1": [9.37, 5.5, 9.98], "Al2": [4.65, 4.14, 8.92], "Al3": [6.24, 9.67, 0.53], "Al4": [5.31, 1.0, 8.33], "Al5": [2.15, 4.43, 6.67], "Al6": [9.16, 10.41, 7.39], "Al7": [10.15, 7.38, 1.06], "Al8": [6.72, 7.25, 6.27], "Al9": [5.57, 5.66, 3.26], "Al10": [0.75, 8.6, 6.04], "Al11": [1.83, 10.7, 7.97], "Al12": [3.55, 9.36, 9.43], "Al13": [1.16, 7.33, 8.89], "Al14": [2.05, 1.73, 5.33], "Al15": [7.47, 1.43, 6.8], "Al16": [10.28, 11.08, 3.56], "Al17": [8.65, 8.2, 3.78], "Al18": [3.04, 5.98, 4.01], "Al19": [3.95, 3.55, 1.84], "Al20": [4.0, 6.62, 7.93], "Al21": [2.92, 0.42, 2.65], "Al22": [7.67, 2.97, 0.29], "Al23": [0.22, 1.63, 0.87], "Al24": [8.01, 4.48, 5.14], "Al25": [8.55, 0.62, 9.44], "Al26": [1.61, 8.7, 3.57], "Al27": [1.1, 4.72, 2.21], "Al28": [7.91, 8.29, 9.04], "Al29": [9.87, 2.8, 3.22], "Al30": [7.86, 5.78, 2.03], "Al31": [0.35, 6.05, 4.68], "Al32": [4.38, 8.55, 2.34], "Al33": [7.7, 0.39, 2.15], "Al34": [0.78, 10.07, 10.88], "Al35": [10.03, 5.36, 7.37], "Al36": [4.69, 3.72, 5.64], "Al37": [6.99, 10.04, 4.84], "Al38": [2.98, 2.4, 10.17], "Al39": [3.97, 9.02, 6.15], "Al40": [5.11, 0.81, 4.88], "Al41": [5.52, 6.89, 0.17], "Al42": [7.06, 4.31, 7.69], "Al43": [6.58, 2.65, 3.2], "Al44": [0.52, 2.28, 8.1], "O45": [4.55, 5.19, 4.71], "O46": [7.18, 8.22, 4.81], "O47": [6.41, 8.48, 9.95], "O48": [0.77, 9.97, 4.61], "O49": [6.97, 5.53, 6.29], "O50": [1.69, 1.3, 7.05], "O51": [0.57, 3.09, 1.83], "O52": [8.92, 2.34, 10.09], "O53": [8.6, 4.95, 8.4], "O54": [5.81, 9.51, 2.21], "O55": [10.44, 4.52, 3.46], "O56": [5.61, 1.06, 6.58], "O57": [8.2, 3.13, 3.87], "O58": [7.76, 3.13, 6.46], "O59": [5.17, 9.98, 5.28], "O60": [2.89, 7.78, 8.69], "O61": [2.81, 4.63, 2.67], "O62": [3.76, 3.77, 0.11], "O63": [8.71, 7.18, 10.12], "O64": [7.9, 10.87, 6.22], "O65": [0.64, 3.85, 7.33], "O66": [8.39, 4.48, 0.94], "O67": [7.63, 10.67, 0.83], "O68": [3.2, 5.08, 7.87], "O69": [5.5, 3.97, 2.48], "O70": [1.29, 2.3, 9.73], "O71": [0.74, 8.18, -0.24], "O72": [4.92, 7.58, 6.72], "O73": [1.93, 5.6, 5.42], "O74": [5.42, 2.56, 4.56], "O75": [4.33, 7.06, 3.25], "O76": [9.32, 1.2, 2.35], "O77": [6.41, 3.8, 9.38], "O78": [3.05, 9.62, 2.83], "O79": [6.94, 1.99, 1.59], "O80": [3.31, 0.85, 4.36], "O81": [7.06, 1.18, 8.53], "O82": [4.19, 8.06, 0.6], "O83": [9.46, 1.14, 7.66], "O84": [2.98, 3.16, 5.77], "O85": [8.5, 10.0, 3.59], "O86": [2.47, 8.45, 5.41], "O87": [6.21, 6.28, 1.62], "O88": [0.34, 5.85, 1.19], "O89": [2.14, 10.47, 9.74], "O90": [10.05, 7.63, 4.68], "O91": [1.61, 6.89, 3.4], "O92": [10.93, 8.78, 1.91], "O93": [3.58, 1.74, 1.61], "O94": [5.32, 3.91, 7.24], "O95": [10.02, 11.2, 10.48], "O96": [4.12, 2.17, 8.88], "O97": [3.39, 10.0, 7.56], "O98": [0.5, 5.73, 9.14], "O99": [4.87, 10.58, 9.69], "O100": [1.16, 11.48, 2.37], "O101": [6.63, 0.63, 3.67], "O102": [5.1, 6.08, 9.18], "O103": [7.79, 7.94, 7.4], "O104": [0.53, 7.24, 7.24], "O105": [7.31, 5.49, 3.72], "O106": [0.53, 1.77, 4.43], "O107": [8.49, 9.93, 8.92], "O108": [8.81, 7.24, 2.33], "O109": [9.52, 5.26, 5.68]}}, "gap_in_hse06_ev": 5.28, "gap_in_r2scan_ev": 4.16, "levels": [{"charges": "+2/+1", "above_valence_edge_in_hse06_ev": 4.43, "below_conduction_edge_in_hse06_ev": 0.85, "above_valence_edge_in_r2scan_ev": 3.52}, {"charges": "+1/0", "above_valence_edge_in_hse06_ev": 3.1, "below_conduction_edge_in_hse06_ev": 2.17, "above_valence_edge_in_r2scan_ev": 2.38}, {"charges": "0/−1", "above_valence_edge_in_hse06_ev": 5.61, "below_conduction_edge_in_hse06_ev": -0.34, "above_valence_edge_in_r2scan_ev": 4.63, "notes_on_hse06": ["Here it lies above the conduction edge, so charge −1 is at best metastable."]}, {"charges": "−1/−2", "above_valence_edge_in_hse06_ev": 4.4, "below_conduction_edge_in_hse06_ev": 0.88, "above_valence_edge_in_r2scan_ev": 3.64}, {"charges": "+2/0", "above_valence_edge_in_hse06_ev": 3.77, "below_conduction_edge_in_hse06_ev": 1.51, "above_valence_edge_in_r2scan_ev": 2.95}, {"charges": "0/−2", "above_valence_edge_in_hse06_ev": 5.01, "below_conduction_edge_in_hse06_ev": 0.27, "above_valence_edge_in_r2scan_ev": 4.13}], "vertical_levels": [{"from_charge": "+1", "to_charge": "+2", "above_valence_edge_in_hse06_ev": 1.99, "below_conduction_edge_in_hse06_ev": 3.29}, {"from_charge": "+1", "to_charge": "0", "above_valence_edge_in_hse06_ev": 5.6, "below_conduction_edge_in_hse06_ev": -0.32, "notes_on_hse06": ["Here it lies within the conduction band."]}, {"from_charge": "0", "to_charge": "+1", "above_valence_edge_in_hse06_ev": 1.09, "below_conduction_edge_in_hse06_ev": 4.19}, {"from_charge": "−1", "to_charge": "0", "above_valence_edge_in_hse06_ev": 3.72, "below_conduction_edge_in_hse06_ev": 1.56}, {"from_charge": "−1", "to_charge": "−2", "above_valence_edge_in_hse06_ev": 6.54, "below_conduction_edge_in_hse06_ev": -1.26, "notes_on_hse06": ["Here it lies within the conduction band."]}, {"from_charge": "−2", "to_charge": "−1", "above_valence_edge_in_hse06_ev": 2.65, "below_conduction_edge_in_hse06_ev": 2.62}], "u_by_charge_in_hse06_ev": {"+1": -1.32, "0": 2.51, "−1": -1.21}, "neutral_formation_energy_as_first_relaxed_in_hse06_ev": 6.51, "neutral_formation_energy_as_first_relaxed_in_r2scan_ev": 6.77, "states_in_hse06": [{"charge": "+2", "unpaired_electrons": 0, "lowest_of_the_charges_tried_at_fermi_levels": "below 3.77 eV", "formation_energy_in_hse06_ev": -2.57, "formation_energy_in_r2scan_ev": -0.53, "correction_included_in_hse06_ev": 0.45, "O_atoms_that_moved_over_1.2_angstrom_and_may_have_moved_the_defect": 2, "unpaired_electrons_tried_in_either_method": [0], "starts": {"HSE06": 1, "r²SCAN": 12}, "largest_force_ev_per_angstrom": 0.011, "relaxed_positions_of_atoms_that_moved_over_0.15_angstrom": {"Al1": [9.16, 5.46, 10.06], "Al2": [4.68, 4.46, 8.9], "Al4": [5.31, 0.71, 8.21], "Al6": [8.85, 9.73, 7.33], "Al10": [0.86, 8.9, 5.82], "Al11": [2.53, 11.43, 8.38], "Al12": [3.55, 9.37, 9.65], "Al13": [0.99, 8.03, 8.55], "Al15": [7.61, 1.36, 6.86], "Al20": [3.89, 6.82, 7.94], "Al26": [1.61, 8.73, 3.36], "Al27": [1.11, 4.72, 2.05], "Al28": [7.83, 8.28, 9.17], "Al30": [7.83, 5.73, 2.18], "Al35": [9.93, 5.11, 7.27], "Al39": [4.06, 9.17, 6.29], "Al41": [5.47, 6.89, 0.31], "Al44": [0.4, 2.17, 8.04], "O48": [0.89, 10.03, 4.48], "O49": [7.05, 5.57, 6.47], "O50": [1.54, 1.16, 6.97], "O53": [8.73, 4.81, 8.5], "O54": [5.88, 9.42, 2.32], "O55": [10.43, 4.61, 3.29], "O56": [5.75, 1.03, 6.51], "O60": [2.81, 8.06, 8.61], "O62": [3.86, 3.62, -0.02], "O64": [7.91, 10.72, 6.22], "O71": [0.62, 8.31, -0.24], "O72": [5.01, 7.7, 6.83], "O77": [6.39, 3.97, 9.41], "O82": [4.13, 8.01, 0.73], "O83": [9.3, 1.16, 7.66], "O86": [2.54, 8.51, 5.7], "O88": [0.44, 5.76, 0.82], "O89": [2.2, 10.52, 9.9], "O96": [3.81, 1.65, 8.7], "O97": [3.7, 10.32, 7.67], "O98": [0.53, 6.53, 7.95], "O99": [4.92, 10.51, 9.85], "O102": [4.96, 6.24, 9.24], "O103": [7.88, 8.1, 7.43], "O104": [0.2, 9.28, 7.39], "O105": [7.22, 5.48, 3.84], "O108": [8.94, 7.09, 2.41]}}, {"charge": "+1", "unpaired_electrons": 1, "carriers": "on or beside the defect", "formation_energy_in_hse06_ev": 1.85, "formation_energy_in_r2scan_ev": 2.99, "correction_included_in_hse06_ev": 0.06, "O_atoms_that_moved_over_1.2_angstrom_and_may_have_moved_the_defect": 1, "atoms_with_most_spin": [{"atom": "Al6", "spin": 0.38, "from_where_the_vacancy_was_made_angstrom": 2.0, "bonds": "O at 1.77, O at 1.91, O at 1.92, O at 1.99 Å"}, {"atom": "Al10", "spin": 0.17, "from_where_the_vacancy_was_made_angstrom": 1.6, "bonds": "O at 1.73, O at 1.77, O at 1.84, O at 1.85 Å"}], "unpaired_electrons_tried_in_either_method": [1], "starts": {"HSE06": 1, "r²SCAN": 26}, "largest_force_ev_per_angstrom": 0.034, "relaxed_positions_of_atoms_that_moved_over_0.15_angstrom": {"Al1": [9.41, 5.64, 9.88], "Al4": [5.5, 0.89, 8.34], "Al6": [8.84, 9.61, 7.12], "Al7": [10.31, 7.41, 1.12], "Al10": [0.71, 9.06, 5.96], "Al11": [3.16, 11.68, 7.68], "Al12": [3.42, 9.48, 9.58], "Al13": [1.0, 7.84, 8.83], "Al14": [1.99, 1.78, 5.18], "Al15": [8.07, 1.44, 6.78], "Al19": [3.94, 3.38, 1.75], "Al20": [3.9, 6.7, 8.02], "Al34": [0.89, 10.27, 11.21], "Al35": [9.91, 4.98, 7.34], "Al38": [2.97, 1.81, 10.22], "Al44": [0.66, 2.11, 8.08], "O47": [6.47, 8.36, 10.09], "O48": [0.9, 10.18, 4.59], "O50": [1.73, 1.22, 6.87], "O53": [8.61, 4.77, 8.5], "O56": [4.87, 0.96, 6.64], "O62": [3.83, 3.36, 0.0], "O63": [8.88, 7.32, 10.11], "O64": [7.73, 10.87, 6.2], "O69": [5.42, 3.85, 2.54], "O71": [0.96, 8.38, 0.02], "O74": [5.58, 2.49, 4.72], "O78": [3.05, 9.52, 2.93], "O81": [7.15, 1.24, 8.28], "O88": [0.51, 5.84, 0.95], "O89": [2.47, 10.78, 10.45], "O90": [10.24, 7.72, 4.69], "O92": [10.85, 8.81, 2.13], "O93": [3.63, 1.57, 1.66], "O96": [3.91, 1.64, 8.74], "O97": [3.31, 9.96, 7.71], "O98": [0.3, 6.24, 8.61], "O99": [5.02, 10.46, 9.62], "O104": [0.24, 8.89, 7.61], "O108": [8.93, 7.13, 2.4]}}, {"charge": "0", "unpaired_electrons": 0, "carriers": "on or beside the defect", "lowest_of_the_charges_tried_at_fermi_levels": "above 3.77 eV and below 5.01 eV", "formation_energy_in_hse06_ev": 4.96, "formation_energy_in_r2scan_ev": 5.37, "O_atoms_that_moved_over_1.2_angstrom_and_may_have_moved_the_defect": 1, "shortest_new_or_shortened_unbridged_contacts_between_the_films_cations": ["Al6–Al10 at 2.46 Å"], "other_minima": [{"uncorrected_energy_over_this_in_hse06_ev": 1.55, "unpaired_electrons": 0}], "unpaired_electrons_tried_in_either_method": [0, 2], "starts": {"HSE06": 2, "r²SCAN": 38}, "largest_force_ev_per_angstrom": 0.022, "relaxed_positions_of_atoms_that_moved_over_0.15_angstrom": {"Al1": [9.44, 5.65, 9.88], "Al4": [5.51, 0.87, 8.39], "Al6": [8.22, 9.86, 6.91], "Al8": [6.54, 7.25, 6.17], "Al9": [5.35, 5.46, 3.23], "Al10": [-0.1, 9.19, 6.01], "Al11": [3.2, 11.61, 7.57], "Al12": [3.41, 9.44, 9.5], "Al13": [1.06, 7.75, 8.78], "Al14": [2.06, 1.85, 5.19], "Al15": [8.05, 1.67, 6.96], "Al16": [10.54, 11.27, 3.56], "Al17": [8.6, 8.15, 3.64], "Al18": [3.09, 6.49, 4.51], "Al19": [3.95, 3.29, 1.67], "Al21": [3.03, 0.31, 2.69], "Al26": [1.5, 8.62, 3.73], "Al32": [4.16, 8.41, 2.31], "Al33": [7.81, 0.44, 2.05], "Al34": [0.9, 10.22, 11.19], "Al35": [9.92, 4.96, 7.35], "Al37": [6.42, 9.63, 3.91], "Al38": [3.0, 1.72, 10.17], "Al40": [5.83, 0.69, 5.17], "Al44": [0.7, 2.08, 8.08], "O46": [7.03, 8.03, 4.62], "O47": [6.54, 8.33, 10.21], "O50": [1.76, 1.23, 6.87], "O53": [8.61, 4.82, 8.51], "O54": [5.65, 9.34, 2.31], "O56": [4.96, 0.87, 6.69], "O58": [7.92, 3.31, 6.52], "O61": [2.85, 4.42, 2.32], "O62": [3.91, 3.24, -0.08], "O63": [8.91, 7.35, 9.93], "O64": [7.33, 11.32, 6.28], "O65": [0.7, 3.72, 7.38], "O66": [8.43, 4.6, 0.86], "O67": [7.48, 10.72, 0.75], "O69": [5.36, 3.73, 2.61], "O71": [0.96, 8.35, -0.04], "O73": [1.84, 5.77, 5.69], "O74": [5.74, 2.49, 4.83], "O78": [2.92, 9.52, 2.83], "O79": [7.12, 2.1, 1.59], "O81": [7.12, 1.39, 8.45], "O85": [8.12, 9.8, 3.25], "O86": [2.77, 8.23, 5.1], "O87": [6.08, 6.02, 1.61], "O88": [0.46, 5.86, 1.01], "O89": [2.46, 10.73, 10.38], "O92": [10.8, 8.77, 2.1], "O93": [3.75, 1.46, 1.58], "O96": [3.89, 1.54, 8.68], "O98": [0.38, 6.12, 8.68], "O99": [5.03, 10.39, 9.61], "O101": [6.54, 0.58, 3.44], "O103": [7.39, 8.22, 7.36], "O104": [0.64, 8.56, 7.36], "O105": [7.15, 5.38, 3.73], "O106": [0.54, 1.92, 4.39], "O107": [8.26, 10.03, 8.72], "O108": [8.79, 7.08, 2.25]}}, {"charge": "−1", "unpaired_electrons": 1, "carriers": "on or beside the defect", "formation_energy_in_hse06_ev": 10.57, "formation_energy_in_r2scan_ev": 9.99, "correction_included_in_hse06_ev": 0.26, "O_atoms_that_moved_over_1.2_angstrom_and_may_have_moved_the_defect": 1, "shortest_new_or_shortened_unbridged_contacts_between_the_films_cations": ["Al6–Al10 at 2.45 Å"], "atoms_with_most_spin": [{"atom": "Al11", "spin": 0.29, "from_where_the_vacancy_was_made_angstrom": 1.5, "bonds": "O at 1.83, O at 1.84, O at 1.90, O at 1.92 Å"}, {"atom": "Al6", "spin": 0.14, "from_where_the_vacancy_was_made_angstrom": 1.8, "bonds": "O at 1.78, O at 1.83, O at 1.86, Al at 2.45 Å"}, {"atom": "Al10", "spin": 0.14, "from_where_the_vacancy_was_made_angstrom": 1.6, "bonds": "O at 1.75, O at 1.79, O at 1.83, Al at 2.45 Å"}], "unpaired_electrons_tried_in_either_method": [1], "starts": {"HSE06": 1, "r²SCAN": 46}, "largest_force_ev_per_angstrom": 0.036, "relaxed_positions_of_atoms_that_moved_over_0.15_angstrom": {"Al6": [9.16, 10.49, 7.26], "Al10": [0.05, 9.07, 6.0], "Al11": [1.67, 10.37, 7.88], "Al13": [1.19, 7.59, 8.73], "Al18": [3.09, 6.48, 4.4], "Al35": [9.87, 4.85, 7.37], "Al44": [0.62, 2.0, 8.1], "O45": [4.48, 5.31, 4.77], "O50": [1.77, 1.11, 6.98], "O53": [8.58, 4.71, 8.52], "O60": [2.96, 7.7, 8.83], "O64": [7.75, 11.02, 6.22], "O65": [0.7, 3.66, 7.41], "O73": [1.84, 5.76, 5.67], "O86": [2.93, 8.24, 5.02], "O88": [0.44, 5.77, 1.0], "O90": [9.92, 7.57, 4.81], "O98": [0.28, 6.11, 8.62], "O103": [7.81, 7.73, 7.51], "O104": [1.13, 8.62, 7.32]}}, {"charge": "−2", "unpaired_electrons": 0, "carriers": "on or beside the defect", "lowest_of_the_charges_tried_at_fermi_levels": "above 5.01 eV", "formation_energy_in_hse06_ev": 14.97, "formation_energy_in_r2scan_ev": 13.63, "correction_included_in_hse06_ev": 0.94, "O_atoms_that_moved_over_1.2_angstrom_and_may_have_moved_the_defect": 2, "shortest_new_or_shortened_unbridged_contacts_between_the_films_cations": ["Al6–Al10 at 2.43 Å"], "unpaired_electrons_tried_in_either_method": [0], "starts": {"HSE06": 1, "r²SCAN": 33}, "largest_force_ev_per_angstrom": 0.019, "relaxed_positions_of_atoms_that_moved_over_0.15_angstrom": {"Al1": [9.36, 5.77, 9.87], "Al2": [4.57, 3.74, 8.76], "Al4": [5.08, 0.62, 8.02], "Al6": [8.94, 10.51, 7.18], "Al7": [10.32, 7.42, 1.15], "Al9": [5.39, 5.63, 3.23], "Al10": [0.06, 9.19, 6.09], "Al11": [2.15, 10.38, 7.9], "Al12": [3.24, 9.68, 10.0], "Al13": [1.26, 7.82, 8.85], "Al14": [2.04, 1.57, 5.26], "Al15": [7.18, 1.53, 6.67], "Al18": [3.1, 6.49, 4.54], "Al19": [3.94, 3.51, 1.65], "Al21": [2.93, 0.31, 2.42], "Al22": [7.7, 3.13, 0.16], "Al25": [8.48, 0.64, 9.3], "Al26": [1.67, 8.67, 3.8], "Al32": [4.44, 8.59, 2.49], "Al33": [7.65, 0.61, 1.98], "Al34": [0.82, 10.32, 11.33], "Al35": [9.94, 4.99, 7.37], "Al36": [4.57, 3.64, 5.55], "Al37": [7.03, 10.1, 4.68], "Al38": [3.02, 1.92, 10.18], "Al39": [4.17, 9.01, 6.04], "Al40": [5.07, 0.8, 4.66], "Al43": [6.56, 2.76, 3.1], "Al44": [0.63, 2.0, 8.08], "O45": [4.38, 5.19, 4.75], "O48": [0.88, 10.05, 4.74], "O50": [1.63, 0.97, 6.92], "O53": [8.61, 4.81, 8.5], "O56": [5.45, 1.18, 6.35], "O59": [5.26, 9.98, 5.04], "O60": [2.98, 7.67, 8.77], "O61": [2.82, 4.58, 2.36], "O62": [3.79, 3.43, -0.07], "O63": [8.9, 7.45, 10.16], "O64": [7.66, 11.09, 6.09], "O65": [0.7, 3.71, 7.47], "O66": [8.34, 4.68, 0.81], "O67": [7.54, 10.78, 0.74], "O68": [3.33, 4.98, 7.87], "O71": [1.06, 8.39, 0.06], "O73": [1.83, 5.72, 5.72], "O74": [5.38, 2.6, 4.4], "O75": [4.41, 7.12, 3.4], "O78": [3.06, 9.54, 3.01], "O79": [6.98, 2.2, 1.48], "O80": [3.29, 0.84, 4.2], "O81": [6.88, 1.06, 8.34], "O82": [4.15, 8.12, 0.78], "O86": [2.84, 8.19, 5.23], "O88": [0.45, 5.84, 0.99], "O89": [2.54, 10.99, 11.11], "O90": [10.07, 7.65, 4.85], "O92": [10.86, 8.79, 2.2], "O94": [5.32, 3.77, 7.11], "O96": [4.02, 1.91, 8.69], "O97": [3.76, 10.26, 7.18], "O98": [0.28, 6.35, 8.61], "O101": [6.63, 0.71, 3.47], "O102": [5.25, 6.18, 9.21], "O103": [7.78, 7.73, 7.54], "O104": [1.12, 8.93, 7.45], "O107": [8.39, 9.99, 8.77], "O108": [8.91, 7.1, 2.43]}}]}